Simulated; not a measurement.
{"formula": "Ra2BiI", "space_group": "R-3m", "property": "refractive index and optical absorption", "method": {"name": "r²SCAN with spin–orbit coupling, by independent particles, with the shift that would give HSE06's gap without the coupling, and without excitons, local fields or phonons", "program": "dft", "known_error": "In our tests it missed 15 measured gaps of compounds of Tl, Pb or Bi by 0.4 eV on average, mostly too low, and eight refractive indices were 4% too high."}, "notes": ["Each transition is smeared by 0.1 eV, which limits how well an onset is placed.", "The remaining notes are on the crystal's structure and ground state.", "Nearly all the compounds of Ra from which the hull is built are copies of like elements' compounds, so a missing competing phase is likelier than usual.", "The ground state's two gaps alone don't show whether spin–orbit coupling has inverted the bands.", "Without spin–orbit coupling, the gap in r²SCAN+rVV10 of a compound of Pb, Bi or Po can be far wider than the real one, as it is in PbTe and Bi₂Te₃.", "With spin–orbit coupling a gap in r²SCAN+rVV10 is usually too narrow, unless the bands are inverted, so it needn't be nearer the real one than the gap without."], "values": {"refractive_index_at_long_wavelengths": 2.65, "electronic_permittivity": 7.04, "refractive_index_at_589_nm": 2.68, "refractive_index_at_589_nm_by_polarisation": {"across c": 2.53, "along c": 2.96}, "birefringence_at_long_wavelengths": 0.058, "birefringence_at_589_nm": 0.428, "abbe_number": null, "onset_of_direct_absorption_at_1_per_μm_eV": 1.09, "onset_above_band_gap_eV": 0.1, "onset_of_direct_absorption_at_10_per_μm_eV": 1.73, "direct_absorption_at_589_nm_per_μm": 14, "efficiency_of_an_ideal_solar_cell_0.5_μm_thick_by_direct_absorption_percent": 28.3}, "structure": {"cell": {"a": 5.262, "c": 25.153}, "sites": [["Ra", "6c", 0, 0, 0.2591], ["Bi", "3a", 0, 0, 0], ["I", "3b", 0, 0, 0.5]], "relaxed_in": "r²SCAN+rVV10", "starting_structure": "a guess, made by putting other elements into another crystal's structure, with its cell estimated from like compounds, by learned potentials and a fit to DFT's volumes"}, "ground_state": {"method": "r²SCAN+rVV10", "program": "dft", "energy_above_hull_meV_per_atom": 0, "magnetic_order": "none"}, "notes_on_the_results": {"notes": ["Every transition is moved up by 0.17 eV, which without the coupling would make the least direct gap 1.44 eV, as in HSE06. The coupling narrows r²SCAN's least direct gap by 0.37 eV, to 0.89 eV, which the shift makes 1.06 eV. It narrows r²SCAN's band gap by 0.45 eV, and the same change turns the 1.44 eV in HSE06 into 0.99 eV.", "The polarisations' onsets lie close together: their spread, from where one reaches 1 per μm to where all do, is 0.04 eV.", "Up to 8 eV, the mean ε₂, smoothed by 0.1 eV, has peaks of 5.9 at 3.0 eV, 6.2 at 3.5 eV, 6.2 at 4.1 eV and 5.6 at 5.6 eV.", "Light of 589 nm lies above the direct gap, so the index there is the real part of a complex one, which we haven't tested and which can change fast with the wavelength. The mean index doesn't rise from 656 nm to 486, where it is 2.87 and 2.74, so it has no Abbe number.", "Sunlight (AM1.5G) offers 48.8 mA/cm² above the band gap of 0.99 eV, of which a film 500 nm thick on a mirror, with no reflection at its front, absorbs 44.1 by direct transitions. With only the radiative loss of a perfect absorber with that gap, a film's efficiency would be 28.3%.", "Without the coupling, by the same functional and shift, absorption would reach 1 per μm at 1.44 eV, which is at its band gap of 1.44 eV; the spread between polarisations would be 0.11 eV; at 589 nm the absorption would be 13 per μm and the index 2.93; a film's efficiency would be 32.1%."]}, "run_times": {"this_property": ["r²SCAN single point, 2 runs (4 atoms): 7 s (49 k-points) and 10 s (196 k-points) on 4 vCPUs (Intel Xeon).", "r²SCAN single point with band energies, 2 runs (4 atoms, 49 k-points): 8 s (bands at 8 k-points) and 14 s (bands at 36 k-points) on 4 vCPUs (Intel Xeon).", "HSE06 single point with band energies (4 atoms, 108 k-points, bands at 2 k-points): 15 s on 16 vCPUs (AMD EPYC).", "r²SCAN+SOC single point with band energies (4 atoms, 49 k-points, with a search for the band edges over many further k-points): 43 s on 16 vCPUs (Intel Xeon).", "r²SCAN+SOC single point with independent-particle optics (4 atoms, 256 k-points, 6,912-point k-mesh for the optics, 88 empty bands): 47 min on 16 vCPUs (Intel Xeon).", "r²SCAN single point with independent-particle optics (4 atoms, 256 k-points, 6,912-point k-mesh for the optics, 44 empty bands): 1.7 min on 16 vCPUs (Intel Xeon).", "r²SCAN single point with independent-particle optics (4 atoms, 108 k-points, 44 empty bands, k·p interpolation between the k-points): 4.8 min on 4 vCPUs (Intel Xeon).", "Together these used 14 vCPU-hours."]}}